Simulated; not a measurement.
{"material": "amorphous Al₇₆B₂₄ oxide", "family": "silicate glasses and oxynitrides", "design": {"base": "Al", "second": "B", "second_percent": 24, "third": null, "third_percent": 0, "fourth": null, "fourth_percent": 0, "nitrogen": 0}, "nominal_atomic_percent": {"Al": 30.4, "B": 9.6, "O": 60.0}, "method": "One cell of this glass, which learned potentials quenched from the melt and DFT then relaxed. One cell's values scatter about the glass's. Springs kept the hot anions from pairing. So fast a quench leaves more disorder than a real glass has, and the composition may really crystallise or unmix. VASP then calculated the cells in r²SCAN+rVV10 at one k-point, without spin. A cell counts as relaxed if no force is over 0.15 eV/Å. A learned potential proposes how the ions follow a strain or a field, and directions in which it slides are pinned. That can leave one cell's modulus a fifth too high. The moduli are Voigt's averages, an upper bound. Neighbours are counted within 1.32 times the cation's usual distance to its three nearest anions, and their means are over the cations. The mean bond length averages each kind of bond's median. The formation energy is from the elements' crystals and molecules, whose runs had their own cutoff and k-meshes, with no correction. The electrons' responses are plain r²SCAN's. The spectrum is of independent electrons on a finer mesh, with the empty bands raised by HSE06's shift. Tauc's line is fitted where α is 30,000 to 200,000 per cm, and no gap is given where it ends well below the cells' lowest transitions. The index is at 633 nm, from ε∞ in a finite field, with that spectrum's dispersion.", "check_against_measurements": {"summary": "Against measurements on dense films and bulk glasses of oxides and oxynitrides, this method's mean error, and its root-mean-square error in a change, were: density 1% low and 5% (45 cases); Young's modulus 18% low and 21% (29 cases); index 1% high and 3% (34 cases); dielectric constant κ 3% low and 37% (76 cases); Tauc gap 13% low and 23% (31 cases, and 1 with no value). Over amorphous materials of all sorts, they were 1% high and 2% for 50 bond lengths, and 1% high and 13% for 53 coordination numbers. No formation energy or thermal conductivity was compared.", "properties": {"density": {"bar": "met", "least_change_taken_as_resolved": "12%"}, "Young's modulus": {"bar": "missed, with an error in a change of 21% (23% among films), against a bar of 11% and 64% for predicting no change", "least_change_taken_as_resolved": "26%"}, "refractive index": {"bar": "missed, with an error in a change of 4.1% among films, against a bar of 3.5% and 19% for predicting no change", "least_change_taken_as_resolved": "7%"}, "dielectric constant κ": {"bar": "missed, with an error in a change of 37% (45% among films), against a bar of 15% and 90% for predicting no change", "least_change_taken_as_resolved": "45%"}, "Tauc gap": {"bar": "missed, with an error in a change of 23%, against a bar of 9% and 39% for predicting no change", "least_change_taken_as_resolved": "26%"}, "mean bond length": {"bar": "missed, with an error in a change of 2.7% among films, against a bar of 2% and 22% for predicting no change", "least_change_taken_as_resolved": "4%"}, "mean coordination number": {"bar": "missed, with an error in a change of 13% (15% among films), against a bar of 10% and 69% for predicting no change", "least_change_taken_as_resolved": "17%"}}}, "atoms_in_the_cell": {"Al": 30, "B": 10, "O": 60}, "density_g_per_cm3": 2.999, "youngs_modulus_gpa": 149.485, "mean_coordination": 4.3, "mean_bond_length_angstrom": 1.74, "formation_energy_ev_per_atom": -3.039, "static_dielectric_constant": 7.755, "refractive_index": 1.655, "tauc_gap_ev": 5.943, "bulk_modulus_gpa": 98.388, "shear_modulus_gpa": 59.949, "electronic_dielectric_constant": 2.701, "hse06_gap_between_levels_at_gamma_ev": 5.699, "failures": [], "structure_from_the_learned_potential": {"cubic_cell_side_angstrom": 10.14, "positions_angstrom": {"Al": [[8.384, 9.929, 7.198], [4.349, 3.132, 1.366], [2.929, 6.507, 7.322], [0.739, 3.918, 3.25], [2.994, 8.684, 4.791], [3.46, 0.455, 1.84], [9.67, 4.988, 6.159], [5.858, 9.484, 2.947], [5.839, 4.628, 3.413], [4.671, 2.34, 7.121], [3.142, 5.562, 4.297], [4.668, 4.213, 9.029], [8.807, 5.824, 3.585], [8.854, 8.53, 2.11], [9.328, 2.688, 7.618], [8.249, 7.192, 6.594], [8.38, 6.549, 9.713], [5.341, 10.111, 6.071], [6.45, 1.454, 0.542], [5.393, 7.225, 5.403], [2.155, 2.039, 9.497], [3.152, 8.879, 9.253], [6.497, 6.597, 1.471], [6.828, 4.7, 6.44], [3.68, 7.941, 2.113], [2.204, 3.836, 6.996], [0.312, 7.731, 8.108], [8.536, 1.119, 3.043], [5.592, 7.075, 8.491], [9.97, 8.722, 4.714]], "B": [[3.88, 5.61, 1.08], [6.549, 2.378, 4.848], [2.812, 1.34, 5.377], [9.141, 1.846, 0.26], [0.82, 1.11, 3.594], [0.971, 5.38, 9.298], [0.644, 0.354, 1.356], [9.67, 4.655, 0.755], [5.79, 9.953, 8.447], [0.964, 0.415, 8.291]], "O": [[8.644, 8.758, 5.882], [3.611, 4.456, 0.385], [5.517, 7.974, 2.074], [0.216, 6.54, 9.48], [1.834, 5.25, 8.269], [3.003, 7.218, 3.645], [7.258, 1.72, 3.964], [5.794, 8.879, 4.775], [6.498, 6.352, 9.766], [9.87, 0.156, 3.856], [4.286, 5.922, 8.364], [9.836, 4.817, 2.097], [0.7, 4.306, 10.123], [7.651, 9.654, 2.717], [5.336, 0.717, 1.79], [2.136, 7.855, 8.225], [3.873, 7.693, 6.161], [10.037, 6.634, 6.73], [5.581, 3.832, 7.484], [8.469, 7.694, 8.319], [2.398, 4.362, 3.289], [7.238, 5.569, 2.804], [7.999, 5.945, 5.323], [1.58, 0.542, 2.376], [0.025, 9.594, 8.028], [0.377, 1.478, 0.533], [0.506, 3.623, 6.717], [6.604, 3.761, 4.932], [3.555, 0.186, 5.564], [3.813, 9.494, 3.225], [4.982, 5.73, 4.556], [5.577, 2.953, 0.049], [5.726, 1.7, 5.725], [8.108, 7.398, 1.092], [6.599, 0.259, 9.457], [3.173, 6.711, 0.94], [3.177, 9.174, 0.832], [6.597, 9.504, 7.272], [4.891, 8.677, 8.795], [3.187, 2.485, 6.069], [5.034, 5.524, 1.843], [10.063, 9.4, 1.199], [0.822, 1.769, 8.184], [8.354, 4.259, 7.191], [10.014, 4.838, 4.463], [9.42, 7.535, 3.477], [4.812, 0.711, 7.808], [1.38, 8.688, 5.348], [1.726, 1.425, 4.607], [3.288, 3.053, 8.399], [8.746, 2.376, 9.283], [6.387, 6.674, 6.879], [3.115, 1.932, 0.86], [8.53, 4.89, 0.128], [2.713, 5.264, 6.011], [8.187, 1.627, 1.272], [5.003, 3.192, 2.933], [0.031, 2.267, 3.159], [2.197, 0.229, 8.921], [8.579, 1.404, 6.747]]}}, "structure_relaxed_by_dft": {"cubic_cell_side_angstrom": 10.13, "positions_angstrom": {"Al": [[8.378, 9.938, 7.163], [4.358, 3.108, 1.369], [2.933, 6.506, 7.318], [0.742, 3.916, 3.247], [2.995, 8.677, 4.791], [3.457, 0.456, 1.839], [9.653, 4.991, 6.15], [5.852, 9.482, 2.939], [5.833, 4.628, 3.411], [4.661, 2.334, 7.123], [3.141, 5.559, 4.296], [4.661, 4.209, 9.025], [8.809, 5.822, 3.573], [8.851, 8.528, 2.093], [9.311, 2.693, 7.596], [8.24, 7.185, 6.591], [8.371, 6.528, 9.709], [5.336, 10.1, 6.07], [6.457, 1.451, 0.544], [5.398, 7.223, 5.402], [2.126, 2.049, 9.497], [3.15, 8.883, 9.239], [6.486, 6.591, 1.475], [6.814, 4.698, 6.44], [3.667, 7.934, 2.114], [2.202, 3.837, 6.992], [0.309, 7.721, 8.106], [8.525, 1.12, 3.042], [5.592, 7.06, 8.492], [9.96, 8.711, 4.705]], "B": [[3.862, 5.595, 1.093], [6.535, 2.378, 4.843], [2.804, 1.336, 5.38], [9.129, 1.845, 0.244], [0.822, 1.106, 3.585], [0.986, 5.376, 9.296], [0.652, 0.357, 1.336], [9.67, 4.639, 0.756], [5.793, 9.938, 8.449], [0.954, 0.415, 8.272]], "O": [[8.634, 8.749, 5.867], [3.608, 4.438, 0.395], [5.504, 7.966, 2.072], [0.223, 6.534, 9.484], [1.843, 5.251, 8.259], [2.998, 7.214, 3.648], [7.244, 1.723, 3.953], [5.787, 8.874, 4.765], [6.488, 6.331, 9.768], [9.858, 0.146, 3.841], [4.283, 5.915, 8.364], [9.835, 4.821, 2.096], [0.714, 4.286, 10.112], [7.64, 9.643, 2.702], [5.331, 0.727, 1.787], [2.134, 7.851, 8.22], [3.878, 7.688, 6.162], [10.036, 6.63, 6.723], [5.568, 3.828, 7.478], [8.458, 7.661, 8.316], [2.401, 4.362, 3.287], [7.236, 5.564, 2.804], [7.997, 5.945, 5.316], [1.584, 0.536, 2.365], [0.009, 9.58, 8.012], [0.386, 1.488, 0.514], [0.503, 3.632, 6.715], [6.595, 3.765, 4.932], [3.55, 0.18, 5.574], [3.809, 9.488, 3.227], [4.98, 5.736, 4.552], [5.581, 2.943, 0.048], [5.71, 1.697, 5.722], [8.099, 7.384, 1.093], [6.608, 0.243, 9.464], [3.146, 6.693, 0.955], [3.182, 9.164, 0.827], [6.598, 9.494, 7.262], [4.889, 8.661, 8.787], [3.177, 2.484, 6.073], [5.025, 5.515, 1.852], [10.052, 9.397, 1.176], [0.807, 1.767, 8.161], [8.343, 4.266, 7.191], [10.004, 4.828, 4.458], [9.419, 7.533, 3.462], [4.812, 0.715, 7.819], [1.38, 8.682, 5.339], [1.724, 1.422, 4.602], [3.275, 3.05, 8.399], [8.723, 2.37, 9.255], [6.379, 6.661, 6.879], [3.112, 1.926, 0.855], [8.53, 4.872, 0.123], [2.722, 5.262, 6.007], [8.188, 1.629, 1.27], [4.995, 3.184, 2.948], [0.031, 2.266, 3.144], [2.183, 0.232, 8.917], [8.568, 1.419, 6.706]]}}, "run_times": ["melt and quench on the learned potential PET-MAD-S 1.6 (with VASP's single points, to correct its pressure), 4 runs (100 atoms): 2,738 to 7,703 s each on 4 vCPUs (AMD EPYC, Intel Xeon).", "r²SCAN+rVV10 relaxation in VASP, 6 runs (100 atoms): 159 to 470 s each on 16 vCPUs (AMD EPYC, Intel Xeon).", "r²SCAN response to a field in VASP, 4 runs (100 atoms): 382 to 1,039 s each on 16 vCPUs (AMD EPYC, Intel Xeon).", "r²SCAN+rVV10 force constants in VASP, 4 runs (100 atoms): 340 to 530 s each on 16 vCPUs (AMD EPYC, Intel Xeon).", "r²SCAN+rVV10 elastic constants in VASP, 6 runs (100 atoms): 475 to 776 s each on 16 vCPUs (AMD EPYC, Intel Xeon).", "HSE06 levels in VASP, 4 runs (100 atoms): 84 to 142 s each on 16 vCPUs (AMD EPYC, Intel Xeon).", "r²SCAN optical spectrum in VASP, 4 runs (100 atoms): 263 to 545 s each on 16 vCPUs (AMD EPYC, Intel Xeon).", "melt and quench on the learned potential PET-MAD-S 1.6, 2 runs (100 atoms): 7,565 to 7,659 s each on 4 vCPUs (AMD EPYC)."]}